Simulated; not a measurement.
{"formula": "Zn2TeSe", "space_group": "P-4m2", "property": "effective masses", "method": {"name": "r²SCAN+rVV10 without spin–orbit coupling or phonons, as the bare bands' conductivity masses, averaged over each edge's carriers at 300 K", "program": "The DFT code and BoltzTraP2 26.3.1", "known_error": "In our tests against HSE06 with spin–orbit coupling, r²SCAN's mean masses were 8% off for the electrons of 12 semiconductors and 13% off for the holes of nine, which were mostly too light."}, "notes": ["A carrier's mass is the harmonic mean over directions.", "The distance to the next band is the least at one k-point, among the states within 0.1 eV of the edge.", "Spin–orbit coupling on its heavy atoms can change the masses markedly.", "Spin–orbit coupling splits a degenerate valence top, and can make the holes' density-of-states mass lighter.", "The remaining notes are on the crystal's structure and ground state.", "The gap in r²SCAN+rVV10 is typically 20 to 30% too narrow, by our tests.", "With spin–orbit coupling a gap in r²SCAN+rVV10 is usually too narrow, so it needn't be nearer the real one than the gap without."], "caution": "The crystal's structure or ground state is in some doubt; see the notes after the results.", "structure": {"cell": {"a": 4.152, "c": 5.847}, "sites": [["Zn", "2g", 0, 0.5, 0.2686], ["Te", "1a", 0, 0, 0], ["Se", "1c", 0.5, 0.5, 0.5]], "relaxed_in": "r²SCAN+rVV10", "starting_structure": "a calculated one from the Open Quantum Materials Database"}, "values": {"electron_mass_mₑ": 0.14, "electron_masses_by_direction_mₑ": {"in the ab plane": 0.14, "along c": 0.13}, "electron_density_of_states_mass_mₑ": 0.13, "effective_density_of_conduction_states_at_300_K_per_cm3": 1.2e+18, "conduction_bottom_at": "Γ", "distance_to_the_next_conduction_band_eV": 1.46, "hole_mass_mₑ": 0.48, "hole_masses_by_direction_mₑ": {"in the ab plane": 0.43, "along c": 0.62}, "hole_density_of_states_mass_mₑ": 1.2, "effective_density_of_valence_states_at_300_K_per_cm3": 3.1e+19, "valence_top_at": "Γ", "distance_to_the_next_valence_band_eV": 0.0}, "ground_state": {"method": "r²SCAN+rVV10", "program": "dft", "energy_above_hull_meV_per_atom": 25, "magnetic_order": "none"}, "notes_on_the_results": {"notes": ["Two bands meet at the valence top.", "The remaining notes are on the crystal's structure and ground state.", "Another structure of this formula, one from Alexandria in space group I-42d, lies 11 meV per atom below the crystal."]}, "run_times": {"this_property": ["r²SCAN+rVV10 single point with band energies, 6 runs (4 atoms, 96 k-points): from 7 s (bands at 60 k-points) to 13 s (bands at 320 k-points) on 4 vCPUs (AMD EPYC), summing to 63 s.", "BoltzTraP2, band interpolation and Boltzmann transport (4 atoms, 4 bands, 688 irreducible k-points): 28 s on 4 vCPUs (AMD EPYC).", "Together these used 6.1 vCPU-minutes."]}}